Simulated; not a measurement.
{"formula": "Sc2TeSe", "space_group": "R-3m", "property": "plasma frequency and Fermi velocity", "method": {"name": "r²SCAN", "program": "The DFT code and BoltzTraP2 26.3.1", "known_error": "In our tests on 28 metals, its plasma frequencies missed the measured ones by 13% in the median and were mostly too high, most of all in the magnets Fe and FeSn, at 1.7 and 2.6 times the measured."}, "notes": ["BoltzTraP2 interpolated the bands from 663 irreducible k-points. The sums over the Fermi surface are at 300 K, without spin–orbit coupling. The plasma frequency is Drude's, unscreened. All electrons are taken to have one mean free path λ, which isn't calculated. Correlations that make electrons heavier are left out."], "caution": "The crystal's structure or ground state is in some doubt; see the notes after the results.", "values": {"plasma_frequency_eV": 2.98, "rms_fermi_velocity_1e5_m_per_s": 3.66, "resistivity_times_mean_free_path_1e-16_ohm_m2": 23.1, "lowest_plasma_frequency_eV": 1.76, "highest_plasma_frequency_eV": 3.42, "resistivity_times_mean_free_path_along_best_axis_1e-16_ohm_m2": 17.9, "resistivity_times_mean_free_path_along_worst_axis_1e-16_ohm_m2": 55.3}, "structure": {"cell": {"a": 4.001, "c": 19.777}, "sites": [["Sc", "6c", 0, 0, 0.2366], ["Te", "3a", 0, 0, 0], ["Se", "3b", 0, 0, 0.5]], "relaxed_in": "r²SCAN", "starting_structure": "a calculated one from the Alexandria database"}, "ground_state": {"method": "r²SCAN", "program": "dft", "energy_above_hull_meV_per_atom": 58, "magnetic_order": "none"}, "notes_on_the_results": {"notes": ["The plasma frequency is 3.42 eV in the ab plane and 1.76 along c, with a root mean square of 2.98. On their own k-mesh, these sums have 0.58 states per eV and atom at the Fermi level.", "The resistivity times λ is 17.9 × 10⁻¹⁶ Ω m² in the ab plane and 55.3 along c, with a harmonic mean of 23.1.", "The remaining notes are on the crystal's structure and ground state.", "The crystal lies 58 meV per atom above another structure of this formula, one built by analogy with a form of Sc₂CTe, in space group P6_3/mmc."]}, "run_times": {"this_property": ["r²SCAN single point with band energies, 4 runs (4 atoms, 500 k-points): from 10 s (bands at 213 k-points) to 15 s (bands at 320 k-points) on 4 vCPUs (AMD EPYC), summing to 50 s.", "r²SCAN single point with band energies (4 atoms, 500 k-points, bands at 663 k-points): 7 s on 16 vCPUs (AMD EPYC).", "BoltzTraP2, band interpolation and Boltzmann transport, 3 runs (4 atoms, 5 bands): from 5 s (98 irreducible k-points) to 8 s (663 irreducible k-points) on 4 vCPUs (Intel Xeon), summing to 18 s.", "Together these used 6.4 vCPU-minutes."]}}